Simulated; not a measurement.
{"formula": "Bi2ZnMnO6", "space_group": "P4mm", "property": "electric field gradients and quadrupole couplings", "method": {"name": "r²SCAN+U (U = 1.7 eV on Mn)", "program": "dft", "known_error": "In our tests on 74 crystals, none a known magnet or with a U, 83 quadrupole couplings lay typically 10% from the measured ones, but small ones can be far off, and in four salts with nearly degenerate d orbitals Fe's Mössbauer splittings were mostly 1.6 to 3 times too large."}, "notes": ["The gradients are for atoms at rest. Vzz is the tensor's principal value of largest size. A coupling is the size of eQVzz/h, for the isotope's tabulated quadrupole moment Q (Stone, IAEA, INDC(NDS)-0833, 2021, and for Bi arXiv:2503.19488). A site's number counts its element's sites in the structure's order. The gradients are calculated with harder PAW data than usual, which can change the gradients at elements other than Bi by about a tenth.", "Spin–orbit coupling is left out, which can move the gradients at and beside Bi. In our tests it moved some heavy elements' by next to nothing, and Bi's in Bi₂Se₃ by over half.", "The gradients are those of the magnetic state, whose order, uneven filling of the orbitals or slight distortion can give a site a gradient or an asymmetry that the structure's symmetry forbids. Where it makes a site's atoms differ, the largest is given. An NQR line leaves out the hyperfine field of that order, which would split it.", "The remaining notes are on the crystal's structure and ground state.", "In our tests on oxides, the gap in r²SCAN with a U missed measured ones by 0.5 eV on average, and was about as often too wide as too narrow.", "r²SCAN+U can choose the wrong magnetic order, or give one to a crystal that really has none."], "values": {"sites": {"Bi": {"Vzz_1e21_V_per_m2": -20.0, "asymmetry": 0.7, "Vzz_axis": "along c", "isotope": "209Bi", "quadrupole_coupling_size_MHz": 204, "highest_NQR_line_MHz": 32.6}, "Zn": {"Vzz_1e21_V_per_m2": -5.05, "asymmetry": 0.0, "isotope": "67Zn", "quadrupole_coupling_size_MHz": 14.9, "highest_NQR_line_MHz": 4.47}, "Mn": {"Vzz_1e21_V_per_m2": 6.15, "asymmetry": 0.0, "isotope": "55Mn", "quadrupole_coupling_size_MHz": 49.1, "highest_NQR_line_MHz": 14.7}, "O1": {"Vzz_1e21_V_per_m2": 0.72, "asymmetry": 0.0, "isotope": "17O", "quadrupole_coupling_size_MHz": 0.443, "highest_NQR_line_MHz": 0.133}, "O2": {"Vzz_1e21_V_per_m2": 9.38, "asymmetry": 0.0, "isotope": "17O", "quadrupole_coupling_size_MHz": 5.8, "highest_NQR_line_MHz": 1.74}, "O3": {"Vzz_1e21_V_per_m2": 2.19, "asymmetry": 0.17, "isotope": "17O", "quadrupole_coupling_size_MHz": 1.35, "highest_NQR_line_MHz": 0.404}}}, "structure": {"cell": {"a": 5.282, "c": 4.593}, "sites": [["Bi", "2c", 0.5, 0, 0], ["Zn", "1a", 0, 0, 0.4549], ["Mn", "1b", 0.5, 0.5, 0.4043], ["O", "1a", 0, 0, 0.8652], ["O", "1b", 0.5, 0.5, 0.7887], ["O", "4d", 0.259, 0.259, 0.2981]], "relaxed_in": "r²SCAN+U (U = 1.7 eV on Mn)", "starting_structure": "a calculated one from the Alexandria database"}, "ground_state": {"method": "r²SCAN+U", "program": "dft", "energy_above_hull_meV_per_atom": 98, "magnetic_order": "antiferromagnetic"}, "notes_on_the_results": {"notes": ["By Löwdin's projections, Bi's p orbital along the axis of Vzz holds 0.60 electrons, and the two across it 0.53 each on average. These counts move charge from anions to cations, so they compare only between sites with like neighbours, and to about 0.03 electron. In our tests an imbalance of under 0.2 electron followed the gradient poorly."]}, "run_times": {"this_property": ["r²SCAN+U single point with electric field gradients (20 atoms, 144 k-points, spin-polarised, 800 eV cutoff): 41 s on 16 vCPUs (AMD EPYC).", "r²SCAN+U single point (20 atoms, 144 k-points, spin-polarised): 24 s on 16 vCPUs (AMD EPYC).", "Together these used 17 vCPU-minutes."]}}